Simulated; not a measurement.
{"formula": "Y3AuGa12", "space_group": "P4/mmm", "property": "relaxed structure and formation energy", "method": {"name": "r²SCAN", "program": "dft", "known_error": "On alloys and other crystals with few anions or none in our tests, it missed measured formation enthalpies by 0.05 eV per atom and volumes by 1.5% on average. Its competing phases and elements may have used any of our builds. Put on one zero, their energies agreed within 0.13 meV per atom in nine of ten, but about one magnetic run in fifty ended in another state."}, "notes": ["The values with spin–orbit coupling rest on a further run, with no atom moved. All the others leave it out.", "The hull is built from a list of measured and predicted phases of these elements, in the same method. Most of those were relaxed by a learned potential and then loosely by DFT, which in a few left the potential's cell as it was.", "In our tests the cohesive energies of 22 transition metals missed by 0.4 eV per atom on average, and a compound carries its elements' errors in proportion.", "The states at the Fermi level are averaged over about 0.1 eV.", "A label such as Y1 counts that element's sites, in the structure's order.", "The formation energy is relative to hcp Y (ferromagnetic in r²SCAN, unlike the real metal; the moments lower that metal by about 40 meV per Y atom), fcc Au and α-Ga.", "Our list of phases has no other structure of this formula, so none was compared."], "values": {"formation_energy_eV_per_atom": -0.374, "energy_above_hull_meV_per_atom": 116, "cohesive_energy_eV_per_atom": 3.49, "band_gap_eV": 0.0, "states_at_fermi_level_per_eV_per_atom": 0.33, "unenhanced_sommerfeld_coefficient_mJ_per_K2_per_mol_of_atoms": 0.79, "density_g_per_cm3": 7.16, "volume_Å3_per_atom": 18.86, "magnetic_order": "none", "formation_energy_with_spin_orbit_eV_per_atom": -0.375, "band_gap_with_spin_orbit_eV": 0.0, "states_at_fermi_level_with_spin_orbit_per_eV_per_atom": 0.33, "dimensions_of_bonding": 3, "is_polar": false, "nearest_neighbours_Å": {"Ga–Ga": 2.79, "Au–Ga": 2.84, "Y–Ga": 2.96}, "neighbours": {"Y1": "12 Ga (4 at 2.96 and 8 at 3.03 Å) [cuboctahedron]", "Y2": "12 Ga (4 at 2.99, 4 at 3.07 and 4 at 3.08 Å) [cuboctahedron]", "Au": "12 Ga (8 at 2.84 and 4 at 2.96 Å) [cuboctahedron]", "Ga1": "4 Y at 2.96 Å and 8 Ga at 3.03 Å [cuboctahedron]", "Ga2": "8 Ga at 2.84 Å and 4 Au at 2.96 Å [cuboctahedron]", "Ga3": "4 Ga at 2.79 Å and 4 Y at 2.99 Å", "Ga4": "8 Ga (2 at 2.79, 4 at 2.96 and 2 at 3.03 Å) and 4 Y (2 at 3.03 and 2 at 3.07 Å) [cuboctahedron]", "Ga5": "2 Au at 2.84 Å, 6 Ga (2 at 2.84 and 4 at 2.96 Å) and 2 Y at 3.08 Å"}, "lowest_mixture_of_other_formulas": [{"formula": "YGa6", "space_group": "P4/nbm", "share_of_atoms": 0.481, "formation_energy_eV_per_atom": -0.345, "structure_is_from": "the Materials Project"}, {"formula": "YAuGa3", "space_group": "I4mm", "share_of_atoms": 0.312, "formation_energy_eV_per_atom": -0.614, "structure_is_by_analogy": true}, {"formula": "Y3Ga8", "space_group": "C2/m", "share_of_atoms": 0.206, "formation_energy_eV_per_atom": -0.64, "structure_is_by_analogy": true}], "energy_above_that_mixture_meV_per_atom": 116}, "structure": {"cell": {"a": 4.181, "c": 17.258}, "sites": [["Y", "1a", 0, 0, 0], ["Y", "2g", 0, 0, 0.2579], ["Au", "1b", 0, 0, 0.5], ["Ga", "1c", 0.5, 0.5, 0], ["Ga", "1d", 0.5, 0.5, 0.5], ["Ga", "2h", 0.5, 0.5, 0.234], ["Ga", "4i", 0, 0.5, 0.1273], ["Ga", "4i", 0, 0.5, 0.3889]], "relaxed_in": "r²SCAN", "before_relaxation": {"source": "a calculated one from the Alexandria database", "space_group": "P4/mmm", "cell": {"a": 4.288, "c": 16.825}, "sites": [["Y", "1a", 0, 0, 0], ["Y", "2g", 0, 0, 0.2564], ["Au", "1b", 0, 0, 0.5], ["Ga", "1c", 0.5, 0.5, 0], ["Ga", "1d", 0.5, 0.5, 0.5], ["Ga", "2h", 0.5, 0.5, 0.2469], ["Ga", "4i", 0, 0.5, 0.1282], ["Ga", "4i", 0, 0.5, 0.3874]]}}, "notes_on_the_results": {"notes": ["DFT reaches this structure both by itself and after a learned potential has taken the relaxation's first steps. No distortion of lower symmetry was looked for, except any that an order of spins or orbitals brings, so the crystal may be unstable against one.", "No lower state came from starting with parallel or opposed spins."]}, "run_times": {"relaxation_and_ground_state": ["The learned potential PET-MAD, first guess at the structure, which DFT may not use (16 atoms): 11 s on 4 vCPUs (Intel Xeon).", "r²SCAN single point, 9 runs (16 atoms): from 11 s (100 k-points, light settings) to 39 s (32 k-points, spin-polarised) on 4 vCPUs (Intel Xeon), summing to 3.2 min.", "r²SCAN single point, 4 runs (32 atoms, spin-polarised, light settings): from 8 s to 18 s (both of those: 50 k-points) on 16 vCPUs, summing to 50 s.", "r²SCAN relaxation, 3 runs (16 atoms): from 16 s (288 k-points, 6 steps) to 26 s (243 k-points, 9 steps) on 16 vCPUs, summing to 62 s.", "r²SCAN relaxation (16 atoms, 50 k-points, 9 steps): 59 s on 4 vCPUs (Intel Xeon).", "r²SCAN single point with band energies (16 atoms, 196 k-points, bands at 100 k-points): 25 s on 16 vCPUs (Intel Xeon).", "r²SCAN single point with density of states (16 atoms, 98 k-points, 784-point k-mesh for the density of states): 7 s on 16 vCPUs (AMD EPYC).", "r²SCAN+SOC single point with density of states (16 atoms, 98 k-points, 784-point k-mesh for the density of states): 27 s on 16 vCPUs (AMD EPYC).", "Together these used 63 vCPU-minutes."]}}